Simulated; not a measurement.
{"formula": "ZrMn6Ga6", "space_group": "Imm2", "property": "orbital make-up of the electronic states", "method": {"name": "r²SCAN, with Löwdin's projections of the states", "program": "our DFT code", "known_error": "In our tests on 61 crystals, our DFT code and VASP agreed within 0.05 eV on a centre and 1 point on a share nine times in ten, but another choice of orbitals often changes a share by 10 to 60% of itself, and typically moves a centre by 0.1 eV, or by 0.3 for an early metal's d and 0.7 for a metal's p."}, "notes": ["Our DFT code projects the states on free atoms' orbitals, made orthogonal by Löwdin's method, and our own script averages over energy, so counts and shares are approximate.", "A shell's centre is the mean energy of the middle 80% of its filled states, over all its element's atoms, and its marks are the means around their 10% and 90% points. Its count includes its share of the bonds, so a formally empty shell has one too.", "Energies are from the Fermi level, and states are counted down to −12 eV, or −17 for Zr 4d, Ga 4s and Ga 4p. A shell may have gaps between its marks, so its centre is a mean and needn't be a level. Weight in a distant band can pull a mark far out, and the centre too.", "Densities of states are of both spins, and are converged to about 5%, except beside narrow peaks and in dips. Those at the Fermi level are averaged over about 0.1 eV, so beside a steep edge they take in its tail.", "The rest of the states lies in shells that aren't named, such as most elements' outer s, or in no orbital, as between the atoms. Most metals' empty p shells aren't projected on, so their neighbours' counts and shares take in part of that weight.", "The remaining notes are on the crystal's structure and ground state.", "r²SCAN can give a metal moments that are too large, or that the real one lacks, and can choose the wrong order.", "r²SCAN's large moments on Mn made several metals' volumes over 5% too large in our tests."], "structure": {"cell": {"a": 8.488, "b": 8.919, "c": 5.186}, "sites": [["Zr", "2a", 0, 0, 0], ["Mn", "4c", 0.2468, 0, 0.4933], ["Mn", "8e", 0.2453, 0.2535, 0.228], ["Ga", "4c", 0.3412, 0, 0.0095], ["Ga", "4d", 0, 0.1648, 0.4872], ["Ga", "4d", 0, 0.3437, 0.9578]], "relaxed_in": "r²SCAN", "starting_structure": "a calculated one from the Open Quantum Materials Database"}, "values": {"filled_shells": {"Zr 4d": {"electrons_per_atom": 3.1, "centre_eV": -2.26, "lower_mark_eV": -6.0, "upper_mark_eV": -0.4}, "Mn 3d": {"electrons_per_atom": 5.7, "centre_eV": -2.8, "lower_mark_eV": -4.4, "upper_mark_eV": -0.8}, "Ga 4s": {"electrons_per_atom": 1.2, "centre_eV": -6.64, "lower_mark_eV": -9.6, "upper_mark_eV": -2.2}, "Ga 4p": {"electrons_per_atom": 2.4, "centre_eV": -3.37, "lower_mark_eV": -7.7, "upper_mark_eV": -0.8}}, "states_at_the_fermi_level_per_eV_per_atom": 0.4, "mean_states_per_eV_per_atom_in_ranges_from_the_fermi_level": {"−1.5 to 0 eV": 0.61, "−0.3 to 0 eV": 0.59, "0 to 0.3 eV": 0.37, "0 to 1.5 eV": 0.73}, "shares_at_the_fermi_level_percent": {"Mn 3d": 56, "Ga 4p": 23, "Zr 4d": 12, "Ga 4s": 3, "the rest": 5}, "states_at_the_fermi_level_per_eV_per_atom_of_its_element": {"Zr 4d": 0.64, "Mn 3d": 0.49, "Ga 4s": 0.03, "Ga 4p": 0.2}}, "ground_state": {"method": "r²SCAN", "program": "our DFT code", "energy_above_hull_meV_per_atom": 43, "magnetic_order": "antiferromagnetic"}, "notes_on_the_results": {"notes": ["Within 1.5 eV of the Fermi level the density of states, per eV and atom and averaged over about 0.1 eV, is highest (1.02) at +1.00 eV. Within 1.5 eV of the Fermi level it is lowest (0.37) at +0.25 eV.", "The remaining notes are on the crystal's structure and ground state.", "The crystal's relaxation began in space group Immm with 13 atoms in the primitive cell, and didn't keep that symmetry."]}, "run_times": {"this_property": ["Our DFT code, r²SCAN single point with density of states (26 atoms, 140 k-points, 832-point k-mesh for the density of states, spin-polarised): 5.6 min on 16 vCPUs (AMD EPYC)."]}}